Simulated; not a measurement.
{"material": "amorphous SiO₂/largely crystalline HfO₂ with an oxide layer of 75% P and 25% Y", "family": "dipole layers between amorphous silica and largely crystalline hafnia", "design": {"dopant": "P", "codopant": "Y", "share": 25}, "added_cations_1e14_per_cm2": {"P": 5.44, "Y": 1.81}, "method": "Learned potentials made this structure. NEP89 quenched the two films, and PET-MAD relaxed them, and then, with every mass set to 25 u, melted the middle of the stack at 5000 K, held it at 3200 K for 4.5 ps, cooled it to 1400 K in 9 ps and then to 100 K, and relaxed it. r²SCAN at 500 eV (PAW, Γ point, dipole correction) then relaxed it for up to 12 steps, towards 0.12 eV/Å. Atoms tagged 0 stayed where the potentials put them, and those tagged 2 moved as one body. The undoped stacks' and crystalline oxides' values were calculated beforehand in the DFT code, with the same PAW files. A threshold shift is the vacuum step of a blank, which is the same stack with a layer of HfO₂, less this stack's. Each film's order is measured by the strongest Bragg peak of its outermost 12 cations, which is 1 in a perfect crystal. With only that many atoms, even a glass has a sizeable peak by chance. They are mostly atoms that are held during the melt, so either film can be less ordered nearer the layer. A cell counts only if a chain of bonds to oxygen joins the silica to the hafnia. By our own rule, a bond is within 1.25 times the sum of two covalent radii, or 3.1 Å for Ag, Cd, Hg, Tl, Pb, Bi and Po. This test wasn't applied to the blank's cells, or to those of the check against measurements. In trials with P alone, no chain of bonds joined the silica to the hafnia in 3 of 16 cells. The shift of such a cell is that of two separate faces with the oxide between them, and not of a bonded gate stack.", "check_against_measurements": "This method missed its check: for six elements, differences between mean shifts were 0.32 V off, where 0.25 was allowed and predicting no change gives 0.44. That supports a large change's direction, and not its size. The other quantities are unchecked. No measured shift was compared for P. Measured with Y alone, in other stacks: −0.14 V for 0.1 nm of its oxide, and −0.22 V for 0.7 nm (Zheng et al., IEEE Transactions on Electron Devices, 2022).", "limits": "There is no silicon channel, gate metal or fixed charge, and the layer was put at the interface by hand. The potentials have no explicit long-range electrostatics. PET-MAD's energies favour large dipoles more than r²SCAN's do, so it probably exaggerates differences between layers. The slab's free faces can set its gap. The melt's height is fixed by an assumed volume for each oxide, which the added thickness mostly repeats.", "zero_of_the_shifts": "The blank only adds HfO₂ to HfO₂, which should shift nothing, yet its vacuum step lies 0.26 ± 0.05 V from that of the stack with no layer, for an unknown cause. So the zero of these shifts is unsure by about that much, and those from the blank were mostly more negative than the measured ones.", "threshold_shift_of_all_cells_V": {"mean": -0.42, "standard_error": 0.111, "cells": 114, "mean_from_the_stack_with_no_layer": -0.139}, "r2SCAN": {"vacuum_step_hafnia_less_silica_eV": -0.562, "slab_gap_eV": 4.16, "highest_filled_state_shares": {"O": 0.94, "Si": 0.0, "Hf": 0.01, "P": 0.04, "Y": 0.01}, "lowest_empty_state_shares": {"O": 0.37, "Si": 0.0, "Hf": 0.62, "P": 0.01, "Y": 0.0}, "threshold_shift_V": -0.728, "largest_force_left_eV_per_angstrom": 0.093, "dopants": {"P": {"effective_coordination_number": 3.89, "oxygen_bond_angstrom": 1.536, "share_of_its_oxygens_on_Si": 0.22, "share_of_its_oxygens_on_Hf": 0.57}, "Y": {"effective_coordination_number": 4.74, "oxygen_bond_angstrom": 2.2, "share_of_its_oxygens_on_Si": 0.62, "share_of_its_oxygens_on_Hf": 0.0}}, "strongest_Bragg_peak_of_the_outermost": {"Hf": 1.0, "Si": 0.69}, "fewest_bonds_to_cut_to_part_the_films": 5, "Si_O_Si_bridges": 42, "oxygens_on_one_Si": 12, "O_O_bonds": 0}, "structure_from_the_learned_potentials": {"cell_angstrom": [10.5, 10.5, 30.0], "elements": "O Si O Si O O O Si Si Si Si O O O O O O O Si O O O O O O O O Si Si O O O Si Si Si Si O O O O O Si O Si Si O O Si O O O Si Si Si O O Si O O O O O O O O O O Si Si O O Si O O O Hf Hf O O O O Hf Hf O O Hf O O O Hf Hf O Hf O O O O O O Hf Hf Hf O Hf Hf O O O O O O O O O Hf Hf Hf O O O O Hf Hf O O O Hf O O Hf O Hf Hf O Hf O O O O Hf O O O O P P O O O P O O P Y O O O Y O O O O O O O P P O O O", "tags": "00011100100010000111001100100010110000110000111000011111110011111011111012211122112222122111112111222211121111111112222122222211112121212212222211111111111111111111111111", "positions_angstrom": [[5.39, 8.342, 5.757], [2.246, 3.444, 5.84], [2.34, 6.485, 7.825], [3.557, 8.857, 10.887], [9.017, 4.982, 10.549], [7.185, 0.528, 14.794], [1.194, 2.421, 5.123], [0.856, 8.887, 6.339], [8.261, 3.75, 9.799], [4.861, 2.137, 6.455], [2.404, 6.354, 6.195], [0.125, 1.775, 7.448], [8.938, 10.168, 10.66], [1.341, 10.381, 5.901], [5.27, 7.155, 8.072], [6.27, 3.005, 6.467], [5.158, 4.375, 8.315], [3.302, 4.176, 10.134], [2.09, 1.164, 10.868], [6.784, 2.75, 18.816], [3.773, 2.955, 5.548], [7.704, 4.504, 8.351], [9.129, 2.282, 10.035], [2.927, 4.519, 13.1], [3.962, 6.274, 5.827], [1.108, 8.76, 7.936], [2.465, 8.004, 10.06], [6.443, 4.4, 7.32], [5.823, 9.786, 6.37], [7.312, 9.922, 5.781], [6.832, 0.672, 9.828], [1.628, 7.661, 5.6], [2.421, 4.551, 14.66], [6.214, 1.842, 10.795], [0.986, 2.712, 8.428], [5.941, 8.342, 8.928], [6.418, 5.698, 6.328], [5.719, 9.681, 7.999], [3.119, 10.422, 10.893], [8.989, 1.325, 12.603], [4.353, 1.982, 8.006], [0.433, 1.247, 5.944], [5.031, 0.62, 5.897], [8.786, 10.09, 6.334], [7.788, 10.38, 16.152], [5.017, 8.59, 10.237], [3.884, 4.841, 15.511], [1.553, 7.498, 8.838], [9.752, 8.802, 6.071], [9.444, 0.815, 5.482], [1.853, 4.984, 5.505], [2.487, 3.992, 11.583], [0.076, 5.159, 10.14], [4.767, 8.306, 13.607], [0.616, 0.666, 11.221], [7.651, 3.509, 14.556], [9.586, 1.157, 11.163], [6.186, 1.322, 12.32], [0.121, 3.906, 9.075], [8.699, 10.322, 7.949], [7.473, 8.502, 9.39], [5.738, 6.301, 16.589], [1.37, 5.571, 15.246], [0.339, 6.616, 9.478], [1.914, 1.82, 9.394], [2.088, 3.343, 7.439], [1.135, 4.836, 11.299], [7.967, 10.08, 9.361], [4.294, 3.232, 9.146], [4.731, 2.232, 10.363], [6.934, 3.296, 10.603], [5.295, 6.881, 6.47], [0.486, 7.772, 16.669], [7.796, 0.587, 24.873], [7.468, 9.337, 23.06], [5.442, 5.814, 20.711], [5.292, 9.526, 20.548], [3.634, 0.437, 16.549], [10.237, 0.592, 24.822], [4.94, 9.343, 22.863], [10.198, 9.494, 19.383], [3.238, 1.13, 18.4], [1.106, 4.087, 23.348], [2.545, 4.085, 24.875], [4.986, 7.591, 24.822], [8.942, 5.837, 24.448], [7.606, 0.933, 17.407], [7.796, 4.087, 24.877], [2.219, 2.337, 23.061], [0.721, 9.67, 16.552], [0.139, 5.866, 16.862], [3.86, 1.197, 14.198], [0.021, 2.306, 20.756], [8.828, 0.936, 20.688], [2.546, 0.586, 24.875], [1.462, 1.963, 19.281], [1.648, 5.816, 18.312], [9.346, 10.041, 16.023], [7.468, 2.338, 23.061], [3.691, 5.836, 24.45], [3.692, 9.335, 24.448], [6.356, 4.088, 23.35], [7.035, 6.076, 19.326], [7.351, 2.422, 20.71], [8.727, 9.425, 20.611], [2.218, 9.337, 23.06], [1.268, 3.933, 21.035], [3.501, 10.472, 20.119], [8.94, 3.473, 20.591], [6.217, 4.078, 21.244], [0.919, 0.57, 21.366], [2.087, 9.462, 18.164], [1.05, 1.322, 16.784], [8.93, 7.278, 20.478], [1.551, 9.676, 20.141], [1.105, 0.587, 23.349], [8.942, 2.337, 24.45], [10.237, 4.092, 24.819], [10.191, 2.344, 22.864], [5.915, 7.671, 21.296], [7.797, 7.587, 24.874], [1.106, 7.587, 23.347], [8.941, 9.337, 24.449], [2.546, 7.585, 24.873], [10.19, 9.346, 22.863], [10.19, 5.846, 22.863], [2.153, 4.055, 19.221], [3.426, 7.108, 16.633], [2.095, 7.847, 20.473], [6.514, 7.818, 17.848], [2.218, 5.835, 23.06], [2.896, 7.313, 18.688], [6.356, 7.587, 23.349], [3.674, 3.024, 18.554], [6.355, 0.586, 23.348], [3.741, 5.614, 19.725], [7.469, 5.836, 23.062], [10.237, 7.592, 24.819], [6.313, 0.587, 21.245], [3.691, 2.336, 24.45], [4.941, 2.342, 22.866], [4.986, 4.091, 24.821], [4.987, 0.588, 24.821], [4.94, 5.845, 22.865], [3.409, 0.07, 15.087], [4.417, 6.296, 15.823], [5.698, 2.329, 16.575], [4.603, 6.856, 14.385], [9.877, 2.71, 15.539], [9.088, 3.988, 14.684], [4.324, 9.336, 14.801], [4.786, 8.102, 18.943], [8.592, 6.478, 19.223], [5.897, 2.267, 14.405], [9.123, 5.087, 15.784], [9.882, 4.23, 13.483], [1.954, 10.036, 14.962], [7.582, 10.208, 12.802], [6.239, 8.555, 13.114], [1.897, 3.041, 15.165], [0.827, 3.745, 17.333], [7.093, 9.187, 19.476], [8.487, 7.4, 17.954], [6.843, 9.11, 16.47], [2.402, 2.4, 11.857], [0.773, 2.691, 16.212], [6.308, 1.719, 17.805], [3.655, 8.342, 12.422], [5.344, 0.75, 18.535], [9.563, 5.419, 18.775]]}, "structure_after_r2SCAN": {"cell_angstrom": [10.5, 10.5, 30.0], "elements": "O Si O Si O O O Si Si Si Si O O O O O O O Si O O O O O O O O Si Si O O O Si Si Si Si O O O O O Si O Si Si O O Si O O O Si Si Si O O Si O O O O O O O O O O Si Si O O Si O O O Hf Hf O O O O Hf Hf O O Hf O O O Hf Hf O Hf O O O O O O Hf Hf Hf O Hf Hf O O O O O O O O O Hf Hf Hf O O O O Hf Hf O O O Hf O O Hf O Hf Hf O Hf O O O O Hf O O O O P P O O O P O O P Y O O O Y O O O O O O O P P O O O", "tags": "00011100100010000111001100100010110000110000111000011111110011111011111012211122112222122111112111222211121111111112222122222211112121212212222211111111111111111111111111", "positions_angstrom": [[5.39, 8.342, 5.757], [2.246, 3.444, 5.84], [2.34, 6.485, 7.825], [3.552, 8.865, 10.871], [9.012, 5.001, 10.536], [7.236, 0.512, 14.702], [1.194, 2.421, 5.123], [0.856, 8.887, 6.339], [8.26, 3.761, 9.8], [4.861, 2.137, 6.455], [2.404, 6.354, 6.195], [0.125, 1.775, 7.448], [8.886, 10.209, 10.656], [1.341, 10.381, 5.901], [5.27, 7.155, 8.072], [6.27, 3.005, 6.467], [5.158, 4.375, 8.315], [3.293, 4.165, 10.086], [2.078, 1.16, 10.846], [6.804, 2.697, 18.659], [3.773, 2.955, 5.548], [7.704, 4.504, 8.351], [9.137, 2.303, 10.043], [2.998, 4.552, 13.001], [3.962, 6.274, 5.827], [1.108, 8.76, 7.936], [2.453, 8.004, 10.061], [6.443, 4.4, 7.32], [5.823, 9.786, 6.37], [7.312, 9.922, 5.781], [6.835, 0.75, 9.666], [1.628, 7.661, 5.6], [2.481, 4.589, 14.555], [6.24, 1.822, 10.741], [0.986, 2.712, 8.428], [5.941, 8.342, 8.928], [6.418, 5.698, 6.328], [5.719, 9.681, 7.999], [3.119, 10.43, 10.882], [9.054, 1.311, 12.624], [4.353, 1.982, 8.006], [0.433, 1.247, 5.944], [5.031, 0.62, 5.897], [8.786, 10.09, 6.334], [7.882, 10.345, 16.027], [5.003, 8.609, 10.212], [3.925, 4.872, 15.418], [1.553, 7.498, 8.838], [9.752, 8.802, 6.071], [9.444, 0.815, 5.482], [1.853, 4.984, 5.505], [2.483, 4.008, 11.53], [0.067, 5.176, 10.12], [4.85, 8.291, 13.5], [0.605, 0.634, 11.154], [7.718, 3.508, 14.382], [9.591, 1.175, 11.16], [6.295, 1.207, 12.221], [0.121, 3.906, 9.075], [8.699, 10.322, 7.949], [7.469, 8.516, 9.39], [5.781, 6.28, 16.508], [1.408, 5.594, 15.117], [0.316, 6.628, 9.445], [1.924, 1.811, 9.369], [2.088, 3.343, 7.439], [1.156, 4.888, 11.255], [7.943, 10.101, 9.341], [4.305, 3.224, 9.141], [4.744, 2.243, 10.375], [6.942, 3.298, 10.608], [5.295, 6.881, 6.47], [0.574, 7.794, 16.466], [7.863, 0.617, 24.682], [7.535, 9.367, 22.868], [5.509, 5.841, 20.534], [5.337, 9.544, 20.352], [3.664, 0.457, 16.356], [10.304, 0.622, 24.631], [5.006, 9.373, 22.672], [10.214, 9.491, 19.294], [3.27, 1.119, 18.22], [1.172, 4.117, 23.157], [2.612, 4.116, 24.684], [5.053, 7.622, 24.63], [9.009, 5.867, 24.257], [7.68, 0.874, 17.293], [7.863, 4.117, 24.686], [2.286, 2.367, 22.869], [0.828, 9.681, 16.324], [0.16, 5.908, 16.727], [3.957, 1.173, 13.993], [0.076, 2.322, 20.564], [8.888, 0.942, 20.584], [2.613, 0.616, 24.683], [1.5, 1.977, 19.08], [1.729, 5.817, 18.106], [9.441, 10.047, 15.807], [7.535, 2.368, 22.87], [3.757, 5.866, 24.258], [3.758, 9.366, 24.257], [6.422, 4.118, 23.158], [7.136, 6.082, 19.171], [7.406, 2.437, 20.547], [8.744, 9.446, 20.515], [2.285, 9.367, 22.869], [1.334, 3.941, 20.842], [3.539, 10.464, 19.939], [8.994, 3.47, 20.348], [6.296, 4.116, 21.056], [1.012, 0.608, 21.182], [2.09, 9.524, 17.994], [1.113, 1.328, 16.576], [8.993, 7.29, 20.346], [1.577, 9.676, 19.979], [1.172, 0.617, 23.158], [9.009, 2.368, 24.259], [10.304, 4.122, 24.627], [10.258, 2.374, 22.673], [5.994, 7.695, 21.111], [7.864, 7.617, 24.683], [1.173, 7.617, 23.155], [9.008, 9.367, 24.258], [2.613, 7.616, 24.681], [10.257, 9.376, 22.671], [10.256, 5.876, 22.672], [2.214, 4.055, 19.031], [3.482, 7.166, 16.471], [2.137, 7.846, 20.297], [6.624, 7.803, 17.734], [2.285, 5.866, 22.869], [2.966, 7.295, 18.543], [6.422, 7.617, 23.157], [3.721, 3.011, 18.348], [6.422, 0.616, 23.157], [3.801, 5.61, 19.548], [7.536, 5.866, 22.871], [10.304, 7.622, 24.628], [6.379, 0.585, 21.048], [3.758, 2.366, 24.259], [5.008, 2.373, 22.675], [5.053, 4.121, 24.63], [5.054, 0.619, 24.629], [5.006, 5.876, 22.673], [3.502, 0.062, 14.898], [4.482, 6.319, 15.716], [5.782, 2.265, 16.406], [4.727, 6.839, 14.274], [9.938, 2.711, 15.346], [9.154, 3.985, 14.517], [4.458, 9.342, 14.692], [4.857, 8.076, 18.78], [8.695, 6.477, 19.095], [5.988, 2.247, 14.256], [9.185, 5.085, 15.615], [9.94, 4.246, 13.311], [2.06, 10.01, 14.722], [7.719, 10.108, 12.793], [6.302, 8.522, 12.947], [1.965, 3.068, 15.014], [0.852, 3.75, 17.161], [7.159, 9.182, 19.298], [8.62, 7.365, 17.798], [6.989, 9.035, 16.305], [2.341, 2.421, 11.818], [0.825, 2.706, 16.037], [6.362, 1.655, 17.649], [3.666, 8.332, 12.391], [5.384, 0.676, 18.344], [9.681, 5.42, 18.677]]}, "notes_on_the_results": {"note": "This is one small cell. Its step scatters from cell to cell by 0.6 to 1.2 V, depending on the layer, so only the mean of many is a prediction. A state's shares are as the DFT code divides it among the atoms, and another division would give other shares. In 26 of the 114 cells in the mean, cutting 3 bonds or fewer would part the two films. The other 88 have a mean shift of −0.44 ± 0.13 V."}, "run_times": ["melt and quench of 2 cells with the learned potential PET-MAD, 64 runs (170 atoms): 2,610 to 5,539 s each on 4 vCPUs (AMD EPYC, Intel Xeon).", "r²SCAN relaxation, 128 runs (170 atoms): 126 to 662 s each on 16 vCPUs (AMD EPYC, Intel Xeon).", "HSE06 single point, 3 runs (170 atoms): 481 to 887 s each on 16 vCPUs (AMD EPYC, Intel Xeon)."]}